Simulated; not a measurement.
{"formula": "Li3B7O12", "space_group": "P-1", "property": "orbital make-up of the electronic states", "method": {"name": "r²SCAN, with Löwdin's projections of the states", "program": "our DFT code", "known_error": "In our tests on 61 crystals, our DFT code and VASP agreed within 0.05 eV on a centre and 1 point on a share nine times in ten, but another choice of orbitals often changes a share by 10 to 60% of itself, and typically moves a centre by 0.1 eV, or by 0.3 for an early metal's d and 0.7 for a metal's p."}, "notes": ["Our DFT code projects the states on free atoms' orbitals, made orthogonal by Löwdin's method, and our own script averages over energy, so counts and shares are approximate.", "A shell's centre is the mean energy of the middle 80% of its filled states, over all its element's atoms, and its marks are the means around their 10% and 90% points. Its count includes its share of the bonds, so a formally empty shell has one too.", "What a shell has below the lowest energy that is counted, as in the 2s bands of N, O and F, is left out, so its count can be short.", "Energies are from the valence-band top, and states are counted down to −12 eV. A shell may have gaps between its marks, so its centre is a mean and needn't be a level. Weight in a distant band can pull a mark far out, and the centre too.", "The shares of the highest filled and the lowest empty state are means over any states that are degenerate with them. Those within 0.3 eV can differ, since a flatter band nearby can outweigh that state.", "The remaining notes are on the crystal's structure and ground state.", "The gap in r²SCAN is typically 20 to 30% too narrow, by our tests."], "caution": "Some of these results are doubtful; see the notes after them.", "structure": {"cell": {"a": 6.493, "b": 7.842, "c": 8.524, "alpha": 91.91, "beta": 104.94, "gamma": 99.42}, "sites": [["Li", "2i", 0.0151, 0.3061, 0.1857], ["Li", "2i", 0.2178, 0.8005, 0.5303], ["Li", "2i", 0.4862, 0.9238, 0.1929], ["B", "2i", 0.0435, 0.7096, 0.1865], ["B", "2i", 0.0935, 0.0363, 0.7021], ["B", "2i", 0.2145, 0.1367, 0.9944], ["B", "2i", 0.2494, 0.1322, 0.4632], ["B", "2i", 0.2668, 0.504, 0.7728], ["B", "2i", 0.3859, 0.5735, 0.2119], ["B", "2i", 0.4418, 0.275, 0.2761], ["O", "2i", 0.0357, 0.8293, 0.3176], ["O", "2i", 0.0507, 0.1365, 0.3545], ["O", "2i", 0.0593, 0.2381, 0.9742], ["O", "2i", 0.0646, 0.4677, 0.7925], ["O", "2i", 0.2253, 0.0282, 0.8686], ["O", "2i", 0.2616, 0.0563, 0.6074], ["O", "2i", 0.2716, 0.7048, 0.1901], ["O", "2i", 0.3165, 0.4146, 0.2564], ["O", "2i", 0.3277, 0.6586, 0.7129], ["O", "2i", 0.3603, 0.1361, 0.1424], ["O", "2i", 0.4093, 0.3899, 0.8143], ["O", "2i", 0.4399, 0.1987, 0.4303]], "relaxed_in": "r²SCAN", "starting_structure": "a measured one from the Crystallography Open Database"}, "values": {"filled_shells": {"B 2p": {"electrons_per_atom": 1.1, "centre_eV": -5.25, "lower_mark_eV": -7.7, "upper_mark_eV": -2.5}, "O 2p": {"electrons_per_atom": 5.0, "centre_eV": -3.23, "lower_mark_eV": -7.5, "upper_mark_eV": -0.7}}, "shares_within_0.3_eV_of_the_valence_band_top_percent": {"O 2p": 98, "B 2p": 1, "the rest": 1}, "shares_within_0.3_eV_of_the_conduction_band_bottom_percent": {"B 2p": 9, "O 2p": 4, "the rest": 88}, "shares_of_the_highest_filled_state_percent": {"O 2p": 99, "B 2p": 1, "the rest": 1}, "shares_of_the_lowest_empty_state_percent": {"B 2p": 6, "O 2p": 2, "the rest": 92}}, "ground_state": {"method": "r²SCAN", "program": "our DFT code", "energy_above_hull_meV_per_atom": 0, "magnetic_order": "none"}, "notes_on_the_results": {"notes": ["The rest of the states lies in shells that aren't named, such as most elements' outer s, or in no orbital, as between the atoms. At the conduction-band bottom it is so large that the named shells are a poor description. Most metals' empty p shells aren't projected on, so their neighbours' counts and shares take in part of that weight."]}, "run_times": {"this_property": ["Our DFT code, r²SCAN single point with density of states (44 atoms, 48 k-points, 504-point k-mesh for the density of states): 93 s on 16 vCPUs (AMD EPYC)."]}}